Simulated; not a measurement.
{"formula": "HfGa2", "space_group": "I4_1/amd", "property": "electron–phonon coupling and superconductivity", "method": {"name": "Harmonic phonons and their coupling to the electrons by linear response in r²SCAN, without spin–orbit coupling, and then the isotropic Eliashberg equations, with an assumed μ* of 0.13, the conventional value (arXiv:cond-mat/9604124), which we take at the phonons' root mean square energy", "program": "dft", "known_error": "In our tests on 39 superconductors it gave 0.3 to 5.5 times the measured transition temperature, and typically 1.3 times, on 20 its λ was typically 1.5 times the value inferred from experiment, and a few metals that hardly superconduct, or don't, got transitions of up to 12 K."}, "notes": ["The mesh of phonons stands for a supercell 12 Å wide. The electrons' smearing of 0.4 eV, with which the phonons were calculated, can hide a weak charge-density wave. For the sums over the Fermi surface, the phonons and their coupling were interpolated onto a much denser mesh.", "A transition temperature of zero means that none was found down to 0.1 K."], "caution": "Some of these results are doubtful; see the notes after them.", "structure": {"origin_choice": 2, "cell": {"a": 4.032, "c": 25.369}, "sites": [["Hf", "8e", 0, 0.25, 0.2997], ["Ga", "8e", 0, 0.25, 0.1242], ["Ga", "8e", 0, 0.25, 0.7865]], "relaxed_in": "r²SCAN", "starting_structure": "a measured one from the Crystallography Open Database"}, "values": {"electron_phonon_coupling_lambda": 0.35, "lambda_by_the_element_that_moves": {"Hf": 0.14, "Ga": 0.21}, "three_lowest_branches_share_of_lambda_percent": 16, "most_strongly_coupled_share_of_the_zone_that_gives_half_of_lambda_percent": 48, "superconducting_temperature_K": 0.0, "superconducting_temperature_at_other_mu_star_K": {"0.10": 0.25, "0.16": 0}, "superconducting_temperature_anisotropic_K": 0.0, "sommerfeld_coefficient_with_phonon_enhancement_mJ_per_K2_per_mol_of_formula_units": 2.8, "states_of_both_spins_at_fermi_level_per_eV_per_atom": 0.3, "plasma_energy_eV": 4.2, "root_mean_square_fermi_speed_1e6_m_per_s": 0.63, "coupling_weighted_logarithmic_mean_phonon_energy_meV": 14, "coupling_weighted_root_mean_square_phonon_energy_meV": 17, "lambda_times_mean_square_phonon_energy_meV2": 96, "phonon_energy_below_which_half_of_lambda_lies_meV": 14, "highest_phonon_energy_meV": 30}, "ground_state": {"method": "r²SCAN", "program": "dft", "energy_above_hull_meV_per_atom": 0, "magnetic_order": "none"}, "notes_on_the_results": {"notes": ["With an eighth of the points on the mesh for the Fermi surface, λ comes out within 1%. The full mesh's density of states is within 3% of the converged one. The phonons' own mesh wasn't refined. The phonons were calculated directly at none of the wavevectors that would double the primitive cell, so an instability there could be missed."]}, "run_times": {"this_property": ["r²SCAN single point, 2 runs (12 atoms): 15 s (49 k-points) and 30 s (576 k-points) on 4 vCPUs (Intel Xeon).", "r²SCAN relaxation (12 atoms, 243 k-points, 3 steps): 5 s on 16 vCPUs (AMD EPYC).", "r²SCAN DFPT electron–phonon coupling with its ground state, Boltzmann resistivity and Eliashberg equations (12 atoms, 243 k-points, 9-point q-mesh, 4,608-point fine k- and q-mesh): 73 min on 60 vCPUs (Intel Xeon).", "Together these used 73 vCPU-hours."]}}